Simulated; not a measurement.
{"series": "Capture at the levels of B_C–H_i in diamond", "what_changes": "the charge", "about": "These values are gathered from the members' own records, and the series may have further members that aren't given here. A pair of members is compared in the methods that have both. The methods disagree on it if two put it in opposite orders, each by more than any stated margin, and it's otherwise too close to tell if one is within that margin. Signs are counted likewise. A percentage is null where the mean size is within the margin. Agreement between methods doesn't show that they're right.", "quantities": [{"quantity": "the level above the valence band, in eV", "methods_and_checks": ["DFT, in supercells of 120 to 224 sites, with the screened hybrid HSE06, r²SCAN with 1/ε∞ of exact exchange (DD-r²SCAN), the middle-range hybrid HISS and plain r²SCAN. Each has its own band edges and its own curves, along the line between the two charges' minima. A small v is a vacancy. HSE06's levels passed their lab check, missing 55 measured ones, mostly in Si, Ge and GaN, by 0.13 eV on average (10% of the gap), while HISS's and r²SCAN's failed it. HSE06's differences within a host missed by 0.14 eV, nearly their own mean size, its only three in oxides were about 0.4 eV too shallow, and no gate oxide or silicon nitride was checked."], "members": [{"member": "(0/-1)", "note": "Its own record has further notes.", "HSE06": 4.22, "DD-r²SCAN": 4.2, "HISS": 4.59, "r²SCAN": 3.52}, {"member": "(-1/-2)", "note": "Its own record has further notes. It's outside the gap in r²SCAN.", "HSE06": 5.02, "DD-r²SCAN": 5.21, "HISS": 5.58, "r²SCAN": 4.42}], "agreement": {"margin": 0.03, "all methods": {"on_each_member's_sign": {"disagree": 0}, "on_each_pair's_order": {"disagree": 0}}, "DD-r²SCAN against HSE06": {"on_each_member's_sign": {"disagree": 0}, "on_each_pair's_order": {"disagree": 0}, "mean_difference": 0.085, "mean_absolute_difference_as_percent_of_the_mean_size": 2.3, "mean_absolute_difference_in_changes_between_members_as_percent_of_their_mean_size": 26.2}, "HISS against HSE06": {"on_each_member's_sign": {"disagree": 0}, "on_each_pair's_order": {"disagree": 0}, "mean_difference": 0.465, "mean_absolute_difference_as_percent_of_the_mean_size": 10.1, "mean_absolute_difference_in_changes_between_members_as_percent_of_their_mean_size": 23.8}, "r²SCAN against HSE06": {"on_each_member's_sign": {"disagree": 0}, "on_each_pair's_order": {"disagree": 0}, "mean_difference": -0.65, "mean_absolute_difference_as_percent_of_the_mean_size": 14.1, "mean_absolute_difference_in_changes_between_members_as_percent_of_their_mean_size": 12.5}}}, {"quantity": "the mean of the two charges' relaxation energies, in eV", "methods_and_checks": ["DFT, in supercells of 120 to 224 sites, with the screened hybrid HSE06, r²SCAN with 1/ε∞ of exact exchange (DD-r²SCAN), the middle-range hybrid HISS and plain r²SCAN. Each has its own band edges and its own curves, along the line between the two charges' minima. A small v is a vacancy. These missed their lab check: 20 in HSE06, mostly in GaN, were too large by 0.17 eV on average (53% of their mean), as an offset and not a factor, though changes within a host were good to 28%."], "members": [{"member": "(0/-1)", "note": "Its own record has further notes. HSE06's, DD-r²SCAN's, HISS's and r²SCAN's rest on an extended curve.", "HSE06": 2.37, "r²SCAN": 2.17}, {"member": "(-1/-2)", "note": "Its own record has further notes.", "HSE06": 0.16, "DD-r²SCAN": 0.16, "HISS": 0.19, "r²SCAN": 0.13}]}, {"quantity": "the classical barrier to capturing an electron, in eV, where the level is in the gap and the curves give one under 2.5", "methods_and_checks": ["DFT, in supercells of 120 to 224 sites, with the screened hybrid HSE06, r²SCAN with 1/ε∞ of exact exchange (DD-r²SCAN), the middle-range hybrid HISS and plain r²SCAN. Each has its own band edges and its own curves, along the line between the two charges' minima. A small v is a vacancy. These missed their lab check: half of 16 in HSE06 were 0.12 to 2.3 eV where the measured activation energy is under 0.09, so a high one doesn't show that the real capture is slow."], "members": [{"member": "(0/-1)", "note": "Its own record has further notes. HSE06's and r²SCAN's rest on an extended curve."}, {"member": "(-1/-2)", "note": "Its own record has further notes.", "HSE06": 0.02, "DD-r²SCAN": 0.06, "HISS": 0.08}]}]}